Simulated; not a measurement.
{"formula": "C12H8AgAsF6N4S", "space_group": "P-1", "property": "orbital make-up of the electronic states", "method": {"name": "r²SCAN+rVV10, with Löwdin's projections of the states", "program": "our DFT code", "known_error": "In our tests on 61 crystals, our DFT code and VASP agreed within 0.05 eV on a centre and 1 point on a share nine times in ten, but another choice of orbitals often changes a share by 10 to 60% of itself, and typically moves a centre by 0.1 eV, or by 0.3 for an early metal's d and 0.7 for a metal's p."}, "notes": ["Our DFT code projects the states on free atoms' orbitals, made orthogonal by Löwdin's method, and our own script averages over energy, so counts and shares are approximate.", "A shell's centre is the mean energy of the middle 80% of its filled states, over all its element's atoms, and its marks are the means around their 10% and 90% points. Its count includes its share of the bonds, so a formally empty shell has one too.", "Energies are from the valence-band top, and states are counted down to −12 eV, or −17 for As 4s. A shell may have gaps between its marks, so its centre is a mean and needn't be a level. Weight in a distant band can pull a mark far out, and the centre too.", "The shares of the highest filled and the lowest empty state are means over any states that are degenerate with them. Those within 0.3 eV can differ, since a flatter band nearby can outweigh that state.", "The rest of the states lies in shells that aren't named, such as most elements' outer s, or in no orbital, as between the atoms. Most metals' empty p shells aren't projected on, so their neighbours' counts and shares take in part of that weight.", "The remaining notes are on the crystal's structure and ground state.", "r²SCAN+rVV10 puts Cu's and Ag's filled d levels too high, so such a compound's gap is typically 0.6 to 1.1 eV too narrow, and can close."], "caution": "Some of these results are doubtful; see the notes after them.", "structure": {"cell": {"a": 8.319, "b": 8.303, "c": 10.779, "alpha": 87.02, "beta": 78.41, "gamma": 80.74}, "sites": [["Ag", "2i", 0.2294, 0.0443, 0.0727], ["C", "2i", 0.0071, 0.2375, 0.5041], ["C", "2i", 0.0592, 0.0491, 0.6716], ["C", "2i", 0.0671, 0.4248, 0.7977], ["C", "2i", 0.0877, 0.737, -0.0018], ["C", "2i", 0.1025, 0.5312, 0.1604], ["C", "2i", 0.1193, 0.1306, 0.56], ["C", "2i", 0.1527, 0.3015, 0.8627], ["C", "2i", 0.1597, 0.7395, 0.4384], ["C", "2i", 0.1814, 0.6124, 0.0556], ["C", "2i", 0.2084, 0.8257, 0.3264], ["C", "2i", 0.3324, 0.257, 0.8296], ["C", "2i", 0.38, 0.8027, 0.257], ["As", "2i", 0.4975, 0.7396, 0.7128], ["N", "2i", 0.0758, 0.2195, 0.9624], ["N", "2i", 0.1006, 0.9313, 0.2725], ["N", "2i", 0.4197, 0.1908, 0.9135], ["N", "2i", 0.418, 0.8435, 0.136], ["H", "2i", 0.0499, 0.3015, 0.4165], ["H", "2i", 0.1431, 0.9631, 0.717], ["H", "2i", 0.1347, 0.4883, 0.719], ["H", "2i", 0.1454, 0.8042, 0.9172], ["H", "2i", 0.1723, 0.4337, 0.2072], ["H", "2i", 0.2502, 0.1078, 0.518], ["H", "2i", 0.2505, 0.6556, 0.4784], ["H", "2i", 0.3133, 0.5819, 0.019], ["S", "2i", 0.4499, 0.2808, 0.6815], ["F", "2i", 0.3132, 0.6742, 0.6982], ["F", "2i", 0.3186, 0.194, 0.272], ["F", "2i", 0.3863, 0.8783, 0.8265], ["F", "2i", 0.3888, 0.397, 0.4013], ["F", "2i", 0.4705, 0.8867, 0.5952], ["F", "2i", 0.4777, 0.4081, 0.1692]], "relaxed_in": "r²SCAN+rVV10", "starting_structure": "a measured one from the Crystallography Open Database"}, "values": {"filled_shells": {"Ag 4d": {"electrons_per_atom": 9.8, "centre_eV": -2.17, "lower_mark_eV": -3.9, "upper_mark_eV": -0.8}, "C 2p": {"electrons_per_atom": 2.6, "centre_eV": -5.82, "lower_mark_eV": -10.0, "upper_mark_eV": -2.4}, "As 4s": {"electrons_per_atom": 0.6, "centre_eV": -12.25, "lower_mark_eV": -12.3, "upper_mark_eV": -12.2}, "As 4p": {"electrons_per_atom": 0.9, "centre_eV": -8.47, "lower_mark_eV": -8.6, "upper_mark_eV": -7.7}, "N 2p": {"electrons_per_atom": 3.4, "centre_eV": -5.15, "lower_mark_eV": -10.0, "upper_mark_eV": -1.9}, "H 1s": {"electrons_per_atom": 0.7, "centre_eV": -6.75, "lower_mark_eV": -10.4, "upper_mark_eV": -4.1}, "S 3p": {"electrons_per_atom": 3.6, "centre_eV": -4.76, "lower_mark_eV": -8.6, "upper_mark_eV": -2.5}, "F 2p": {"electrons_per_atom": 5.4, "centre_eV": -5.53, "lower_mark_eV": -8.2, "upper_mark_eV": -4.2}}, "shares_within_0.3_eV_of_the_valence_band_top_percent": {"Ag 4d": 47, "N 2p": 27, "C 2p": 11, "S 3p": 1, "H 1s": 1, "the rest": 13}, "shares_within_0.3_eV_of_the_conduction_band_bottom_percent": {"C 2p": 61, "N 2p": 20, "S 3p": 15, "Ag 4d": 1, "the rest": 3}, "shares_of_the_highest_filled_state_percent": {"Ag 4d": 46, "N 2p": 26, "C 2p": 12, "S 3p": 1, "H 1s": 1, "the rest": 14}, "shares_of_the_lowest_empty_state_percent": {"C 2p": 60, "N 2p": 21, "S 3p": 14, "Ag 4d": 1, "the rest": 4}}, "ground_state": {"method": "r²SCAN+rVV10", "program": "our DFT code", "energy_above_hull_meV_per_atom": 248, "magnetic_order": "none"}, "notes_on_the_results": {"notes": ["What a shell has below the lowest energy that is counted, as in the 2s bands of N, O and F, is left out, so its count can be short. That limit may run through a band here, so the marks and centres of N 2p and H 1s may depend on it.", "The remaining notes are on the crystal's structure and ground state.", "Its volume ends 8% smaller than in the measured structure from which it began. The calculation leaves out thermal and zero-point expansion."]}, "run_times": {"this_property": ["Our DFT code, r²SCAN+rVV10 single point with density of states (66 atoms, 3×3×3 k-mesh, 294-point k-mesh for the density of states): 7.8 min on 16 vCPUs (Intel Xeon)."]}}